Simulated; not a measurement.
{"formula": "La2FeGaO6", "space_group": "P2_1/c", "property": "Bader charges", "method": {"name": "r²SCAN+U (U = 2.5 eV on Fe), with Bader's analysis of the density", "program": "our DFT code", "known_error": "In our tests on over 100 crystals, our DFT code's and VASP's mean charges of an element differed by 0.01 e in the median, and by about 0.3 e at most, in perchlorates, where our DFT code's match a calculation with all the electrons."}, "notes": ["A Bader charge is not an oxidation state: in a salt it's usually smaller, and in an alloy it also counts how the atoms share the space.", "Our own script averages the atoms' charges, and gives any maximum of the density on a bond between two like atoms of a non-metal or metalloid to those atoms.", "The remaining notes are on the crystal's structure and ground state.", "In our tests on oxides, the gap in r²SCAN with a U missed measured ones by 0.5 eV on average, and was about as often too wide as too narrow.", "r²SCAN+U can choose the wrong magnetic order, or give one to a crystal that really has none."], "values": {"mean_charges_e": {"La": 2.16, "Fe": 1.91, "Ga": 1.99, "O": -1.37}, "mean_basin_volumes_Å3": {"La": 17.4, "Fe": 7.3, "Ga": 6.8, "O": 12.0}}, "structure": {"cell": {"a": 5.545, "b": 5.55, "c": 9.595, "beta": 125.24}, "sites": [["La", "4e", 0.2567, 0.0281, 0.7502], ["Fe", "2a", 0, 0, 0], ["Ga", "2d", 0.5, 0, 0.5], ["O", "4e", 0.178, 0.0131, 0.2522], ["O", "4e", 0.262, 0.7172, 0.0397], ["O", "4e", 0.3224, 0.2211, 0.0398]], "relaxed_in": "r²SCAN+U (U = 2.5 eV on Fe)", "starting_structure": "a calculated one from the Materials Project"}, "ground_state": {"method": "r²SCAN+U", "program": "our DFT code", "energy_above_hull_meV_per_atom": 11, "magnetic_order": "antiferromagnetic"}, "run_times": {"this_property": ["Our DFT code, r²SCAN+U single point with Bader charges (40 atoms, 96 k-points, spin-polarised): 2.6 min on 16 vCPUs (AMD EPYC)."]}}